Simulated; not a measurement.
{"formula": "Rb2KNpCl8", "space_group": "P2/m", "property": "band gap", "method": {"name": "HSE06, without phonons or spin–orbit coupling", "program": "dft", "known_error": "We have no test on such magnets, and in our tests on four magnetic dioxides of actinides HSE06 missed the measured gap by 0.3 eV on average."}, "notes": ["Whether the gap is direct is judged in the zone of the magnetic cell, which is twice as large as the crystal's primitive cell and folds its bands.", "HSE06 with spin–orbit coupling isn't set up here for magnets.", "Spin–orbit coupling, which is left out, splits a partly filled f shell, and may change this gap markedly.", "The remaining notes are on the crystal's structure and ground state.", "A partly filled 5f shell has several states in r²SCAN, and a calculation can end in one that is up to 0.1 eV per atom above the lowest, with another gap and another ranking of the magnetic orders.", "The ground state's moments on neptunium are the spins alone, without the orbital moments that spin–orbit coupling brings. The real moments on neptunium, and their order, may be quite different, or they may vanish.", "r²SCAN puts the filled 5f levels of neptunium too high and the empty ones too low, so the real gap may be much wider than r²SCAN's, as it was by 1.5 to 2 eV in our tests of three dioxides.", "The ground state's band edges weren't searched for again with spin–orbit coupling, so its gap with that may be too wide. The ground state's two gaps alone don't show whether spin–orbit coupling has inverted the bands.", "r²SCAN+rVV10 can choose the wrong magnetic order, or give one to a crystal that really has none."], "caution": "The crystal's structure or ground state is in some doubt; see the notes after the results.", "values": {"band_gap_eV": 2.04, "gap_type": "indirect, but nearly direct", "least_direct_gap_eV": 2.05, "band_gap_with_spin_orbit_eV": null}, "structure": {"cell": {"a": 5.979, "b": 9.494, "c": 7.064, "beta": 99.67}, "sites": [["Rb", "2i", 0, 0.2529, 0], ["K", "1g", 0.5, 0, 0.5], ["Np", "1h", 0.5, 0.5, 0.5], ["Cl", "2m", -0.0064, 0, 0.3155], ["Cl", "2n", 0.0953, 0.5, 0.2974], ["Cl", "4o", 0.4271, 0.2935, 0.7317]], "relaxed_in": "r²SCAN+rVV10", "starting_structure": "a calculated one from the Alexandria database"}, "ground_state": {"method": "r²SCAN+rVV10", "program": "dft", "energy_above_hull_meV_per_atom": 106, "band_gap_eV": 0.49, "band_gap_with_spin_orbit_eV": 0.32, "magnetic_order": "antiferromagnetic"}, "notes_on_the_results": {"notes": ["The remaining notes are on the crystal's structure and ground state.", "The crystal's relaxation moved far from the starting structure."]}, "run_times": {"this_property": ["HSE06 single point with band energies, 2 runs (24 atoms, 18 k-points, bands at 8 k-points, spin-polarised): 17 to 18 min each on 32 vCPUs (AMD EPYC).", "PBEsol+U single point, 2 runs (24 atoms, 4 k-points, spin-polarised): 16 s to 1.9 min each on 4 vCPUs (AMD EPYC).", "PBEsol+U search for the lowest filling of the orbitals (24 atoms, 4 k-points, spin-polarised, light settings): 4.8 min on 4 vCPUs (AMD EPYC).", "Together these used 19 vCPU-hours."]}}